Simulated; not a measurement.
{"formula": "BaCuMnTe3", "space_group": "Cmcm", "property": "orbital make-up of the electronic states", "method": {"name": "r²SCAN+rVV10, with Löwdin's projections of the states", "program": "our DFT code", "known_error": "In our tests on 61 crystals, our DFT code and VASP agreed within 0.05 eV on a centre and 1 point on a share nine times in ten, but another choice of orbitals often changes a share by 10 to 60% of itself, and typically moves a centre by 0.1 eV, or by 0.3 for an early metal's d and 0.7 for a metal's p."}, "notes": ["Our DFT code projects the states on free atoms' orbitals, made orthogonal by Löwdin's method, and our own script averages over energy, so counts and shares are approximate.", "A shell's centre is the mean energy of the middle 80% of its filled states, over all its element's atoms, and its marks are the means around their 10% and 90% points. Its count includes its share of the bonds, so a formally empty shell has one too.", "Energies are from the Fermi level, and states are counted down to −12 eV, or −17 for Ba 5p, Te 5s and Te 5p. A shell may have gaps between its marks, so its centre is a mean and needn't be a level. Weight in a distant band can pull a mark far out, and the centre too.", "Densities of states are of both spins, and are converged to about 5%, except beside narrow peaks and in dips. Those at the Fermi level are averaged over about 0.1 eV, so beside a steep edge they take in its tail.", "The rest of the states lies in shells that aren't named, such as most elements' outer s, or in no orbital, as between the atoms. Most metals' empty p shells aren't projected on, so their neighbours' counts and shares take in part of that weight.", "The empty d shell of Ba is projected on for the shares, and not for the counts.", "The d shell of Ba is wide enough to take in part of the neighbours' states, so its weight at the Fermi level can be too high.", "These states are calculated without spin–orbit coupling, which would split Ba 5p and Te 5p.", "The remaining notes are on the crystal's structure and ground state.", "r²SCAN+rVV10 can give a metal moments that are too large, or that the real one lacks, and can choose the wrong order."], "values": {"filled_shells": {"Ba 5p": {"electrons_per_atom": 6.0, "centre_eV": -13.54, "lower_mark_eV": -13.7, "upper_mark_eV": -12.7}, "Cu 3d": {"electrons_per_atom": 9.8, "centre_eV": -2.44, "lower_mark_eV": -3.5, "upper_mark_eV": -1.1}, "Mn 3d": {"electrons_per_atom": 5.4, "centre_eV": -3.55, "lower_mark_eV": -4.4, "upper_mark_eV": -1.9}, "Te 5s": {"electrons_per_atom": 1.9, "centre_eV": -11.05, "lower_mark_eV": -12.0, "upper_mark_eV": -8.7}, "Te 5p": {"electrons_per_atom": 4.9, "centre_eV": -2.64, "lower_mark_eV": -4.6, "upper_mark_eV": -0.6}}, "states_at_the_fermi_level_per_eV_per_atom": 0.49, "mean_states_per_eV_per_atom_in_ranges_from_the_fermi_level": {"−1.5 to 0 eV": 0.73, "−0.3 to 0 eV": 0.45, "0 to 0.3 eV": 0.49, "0 to 1.5 eV": 0.14}, "shares_at_the_fermi_level_percent": {"Te 5p": 70, "Cu 3d": 10, "Mn 3d": 9, "Ba 5d": 5, "Te 5s": 1, "the rest": 4}, "states_at_the_fermi_level_per_eV_per_atom_of_its_element": {"Ba 5d": 0.15, "Cu 3d": 0.31, "Mn 3d": 0.26, "Te 5s": 0.011, "Te 5p": 0.68}}, "structure": {"cell": {"a": 4.327, "b": 14.076, "c": 10.937}, "sites": [["Ba", "4c", 0, 0.2447, 0.25], ["Cu", "4c", 0, 0.5424, 0.25], ["Mn", "4a", 0, 0, 0], ["Te", "4c", 0, 0.9415, 0.25], ["Te", "8f", 0, 0.3669, 0.5421]], "relaxed_in": "r²SCAN+rVV10", "starting_structure": "a calculated one from the Alexandria database"}, "ground_state": {"method": "r²SCAN+rVV10", "program": "our DFT code", "energy_above_hull_meV_per_atom": 55, "magnetic_order": "ferromagnetic"}, "notes_on_the_results": {"notes": ["Within 1.5 eV of the Fermi level the density of states, per eV and atom and averaged over about 0.1 eV, is highest (1.15) at the lower end of that range. Unaveraged, it is under 0.002, as in a gap or a very light band, from about +0.53 to +0.93 eV."]}, "run_times": {"this_property": ["Our DFT code, r²SCAN+rVV10 single point with density of states, 2 runs (12 atoms, 324 k-points, 1,536-point k-mesh for the density of states, spin-polarised): 2.7 to 3.0 min each on 16 vCPUs (AMD EPYC).", "Of these, the runs added for the analysis of the shells (methods run: r²SCAN+rVV10) used 43 vCPU-minutes.", "Of these, the runs added for the analysis of the Fermi level (methods run: r²SCAN+rVV10) used 48 vCPU-minutes.", "A calculation may also rest on runs that weren't added for it."]}}